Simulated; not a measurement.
{"formula": "LaPd4Cu", "space_group": "P-6m2", "property": "relaxed structure and formation energy", "method": {"name": "r²SCAN", "program": "dft", "known_error": "On alloys and other crystals with few anions or none in our tests, it missed measured formation enthalpies by 0.05 eV per atom and volumes by 1.5% on average. Its competing phases and elements may have used any of our builds. Put on one zero, their energies agreed within 0.13 meV per atom in nine of ten, but about one magnetic run in fifty ended in another state."}, "notes": ["A learned potential took the relaxation's first steps, and DFT finished it. No distortion of lower symmetry was looked for, except any that an order of spins or orbitals brings, so the crystal may be unstable against one.", "The hull is built from a list of measured and predicted phases of these elements, in the same method. Most of those were relaxed by a learned potential and then loosely by DFT, which in a few left the potential's cell as it was.", "In our tests the cohesive energies of 22 transition metals missed by 0.4 eV per atom on average, and a compound carries its elements' errors in proportion.", "The states at the Fermi level are averaged over about 0.1 eV.", "A label such as Pd1 counts that element's sites, in the structure's order.", "The formation energy is relative to double hcp La, fcc Pd (ferromagnetic in r²SCAN, unlike the real metal; the moments lower that metal by about 10 meV per Pd atom) and fcc Cu."], "structure": {"cell": {"a": 5.363, "c": 4.317}, "sites": [["La", "1a", 0, 0, 0], ["Pd", "1c", "1/3", "2/3", 0], ["Pd", "3k", 0.5022, 0.4978, 0.5], ["Cu", "1e", "2/3", "1/3", 0]], "relaxed_in": "r²SCAN", "before_relaxation": {"source": "a guess, made by putting other elements into another crystal's structure, and relaxing or resizing it with learned potentials", "space_group": "P-6m2", "cell": {"a": 5.366, "c": 4.306}, "sites": [["La", "1a", 0, 0, 0], ["Pd", "1c", "1/3", "2/3", 0], ["Pd", "3k", 0.5027, 0.4973, 0.5], ["Cu", "1e", "2/3", "1/3", 0]]}}, "values": {"formation_energy_eV_per_atom": -0.561, "energy_above_hull_meV_per_atom": 41, "cohesive_energy_eV_per_atom": 4.6, "band_gap_eV": 0.0, "states_at_fermi_level_per_eV_per_atom": 0.45, "unenhanced_sommerfeld_coefficient_mJ_per_K2_per_mol_of_atoms": 1.06, "density_g_per_cm3": 9.7, "volume_Å3_per_atom": 17.92, "magnetic_order": "none", "dimensions_of_bonding": 3, "is_polar": false, "nearest_neighbours_Å": {"Pd–Cu": 2.64, "Pd–Pd": 2.65, "La–Pd": 3.1}, "neighbours": {"La": "15 Pd (3 at 3.10 and 12 at 3.44 Å) and 3 Cu at 3.10 Å", "Pd1": "6 Pd at 2.67 Å, 3 La at 3.10 Å and 3 Cu at 3.10 Å", "Pd2": "2 Cu at 2.64 Å, 6 Pd (2 at 2.65, 2 at 2.67 and 2 at 2.72 Å) and 4 La at 3.44 Å [icosahedron]", "Cu": "9 Pd (6 at 2.64 and 3 at 3.10 Å) and 3 La at 3.10 Å"}, "lowest_mixture_of_other_formulas": [{"formula": "La4Pd12Cu", "space_group": "Im-3m", "share_of_atoms": 0.567, "formation_energy_eV_per_atom": -0.788, "structure_is_by_analogy": true}, {"formula": "LaPd8Cu4", "space_group": "I4/mmm", "share_of_atoms": 0.433, "formation_energy_eV_per_atom": -0.345, "structure_is_from": "OQMD"}], "energy_above_that_mixture_meV_per_atom": 36}, "notes_on_the_results": {"notes": ["The crystal lies 41 meV per atom above another structure of this formula, one built by analogy with a form of NdNi₄Cu, in space group Cmmm. That structure has a formation energy of −0.602 eV per atom and 17.8 Å³ per atom, and is listed with 6 atoms in its primitive cell. On its own mesh of k-points, that structure's gap is zero in r²SCAN.", "The relaxed crystal is itself among the listed phases, one built by analogy with a form of LaNi₄Cu.", "No lower state came from starting with parallel spins."]}, "run_times": {"relaxation_and_ground_state": ["The learned potential PET-MAD, first guess at the structure, which DFT may not use (6 atoms): 12 s on 4 vCPUs (AMD EPYC).", "r²SCAN single point, 5 runs (6 atoms): from 9 s (392 k-points, light settings) to 22 s (972 k-points) on 4 vCPUs (Intel Xeon), summing to 81 s.", "r²SCAN relaxation (6 atoms, 441 k-points, 4 steps): 17 s on 4 vCPUs (Intel Xeon).", "r²SCAN single point with band energies (6 atoms, 576 k-points, bands at 166 k-points): 43 s on 4 vCPUs (Intel Xeon).", "Together these used 10 vCPU-minutes."]}}